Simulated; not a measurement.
{"title": "HF splitting its H–F bond, from starts over GaF₂ and N, on bare GaN(10-10) (after 2 HF)", "sort": "a cation's further halogenation", "process": "chemical etching, by neutral molecules or atoms in a vacuum, with no ions, light or solvent", "equation": "*GaF₂ + *N + HF(g) → *GaF₂–F + *N–H", "notation": "A star marks an atom that is bound to the rest of the solid, a dot a dangling bond, and (g) one molecule or atom in the gas. A cation is written with every halogen that touches it, shared ones included, and without its other anions, so that isn't its valence.", "surface": "bare GaN(10-10). The surface had already been through *Ga + *N + HF(g) → *Ga–F + *N–H. Then came *GaF + *N + HF(g) → *GaF–F + *N–H. Each earlier step gave the lowest such product that a search found, whatever its barrier. A freer search of one of those steps ended with another bond broken, and the search for this step didn't start from that form, whatever its energy.", "molecules": ["HF, hydrogen fluoride"], "series": [{"series": "A molecule parts over two of the surface's atoms (the etchant: HF; the proton's relay: none; the earlier steps: 2 × HF on one cation; the atoms to which its halves are drawn: a cation and N)", "what_changes": "the surface and its site", "here": "bare GaN(10-10); Ga and N"}, {"series": "A molecule parts over two of the surface's atoms (the etchant: HF; the proton's relay: none; the surface: bare GaN(10-10); the atoms to which its halves are drawn: Ga and N; the earlier steps' gas: HF)", "what_changes": "the number of earlier steps on that atom", "here": "2"}, {"series": "A molecule parts over two of the surface's atoms (the etchant: HX; the proton's relay: none; the surface: bare GaN(10-10); the earlier steps: 2 × HX on one Ga; the atoms to which its halves are drawn: Ga and N)", "what_changes": "the halogen X", "here": "F"}], "method": {"slab": "The slab was cut from the bulk crystal, with 4 bilayers and a bare, relaxed back. The lowest 2 are held. For this record DFT relaxed all but the 48 held atoms of the slab's 100 (Ga₄₈N₄₈H₂F₂), in a periodic cell of 10.85 by 10.35 Å at 118° (0.99 nm²) that is 25 Å high.", "dft": "Plane-wave PAW DFT, with a cutoff of 570 eV (around which the plane waves fade out), the Γ point alone, Gaussian smearing of 0.01 eV and a dipole correction. Each gas is one molecule in a box, at the same cutoff. Structures were converged on r²SCAN+rVV10's own forces, to 0.03 eV/Å unless a doubt says otherwise, by our optimiser, in which a learned potential only chooses the next point. Each energy is then a single point with a search for lower electronic states, magnetic ones included. The values in HSE06-D3(BJ), rev-vdW-DF2, RPBE and ωB97M-V are such single points on r²SCAN+rVV10's structures, and not those methods' own minima or saddles. RPBE has no dispersion term, so can put a state that dispersion binds, as it does a large adsorbed molecule, far too high.", "search": "Paths were searched with the potential PET-MAD (PET-MAD-S 1.6, learned from r²SCAN without spin), with D3(BJ) added. From 3 choices of reacting atoms it relaxed 96 poses with the bonds half made, tried to climb from 20 of them to saddles, and drove the bonds from 26 other starts, and found 8 paths, repeats included. The choices were of these sorts: over two bonded atoms; over two atoms that aren't bonded. 4 of the lowest paths were then tried in DFT. The record gives one that runs downhill from the gas if there is one, and otherwise the lowest, preferring those without side reactions. Each saddle has a negative curvature in DFT, and was followed down on both sides. A lower path, or another reaction altogether, may exist. Any barrier between the gas and the path's start wasn't searched for in DFT. Beside those counts, a second search from 38 new starts, with another learned potential, offered DFT one further path.", "warnings": "The optimiser's points go through the program's interface for dynamics, which can warn of a trajectory's energy whenever the search jumps to an unrelated structure. A real change of electronic state at a given structure shows against its single point, and is then listed as a doubt."}, "known_errors": ["This sort of step hasn't been checked against measurements. Where 17 saddles from the same search were set against experiments, mostly for small molecules on silicon and metals, r²SCAN+rVV10's energy from the gas was off by 0.38 eV on average (70% of their mean size), and too low in 16.", "In a random 44 steps with a whole barrier, a harder search from another seed moved that by a mean 0.04 eV (3%), and lowered no highest saddle by over 0.05 eV, but in two it found only a barrier 0.3 or 0.5 eV (5 or 48%) higher. Of eight with a partial or stray path, it lowered one by 1.05 eV (75% of those barriers' mean). Of 11 with no barrier, it gave a saddle in one. ", "Energies are electronic ones, extrapolated to no smearing, with no zero-point, thermal or entropy terms and no spin–orbit coupling. They hold for this slab and coverage, and the slab's size wasn't varied for this case.", "A surface that earlier steps prepared may not be in its lowest form. "], "doubts": ["Some of these results are doubtful; see the notes after them."], "reacting_bonds": {"mechanism_searched": "The molecule's F goes to Ga. Its H is drawn towards N, but may end elsewhere.", "site_and_mechanism": "over two atoms that aren't bonded", "bonds_to_form": ["Ga85–F101"], "bonds_to_break": ["F101–H102"], "pairs_that_the_search_drew_together": ["N92–H102"]}, "outcome": "No stable product was found. The atoms had to be dragged into the product's bonding, and fell out of it when they were let go. Any saddle among the states only leads to an intermediate on the way.", "values": [{"quantity": "barrier", "definition": "The step has no stable product, and so no barrier.", "eV": null}], "notes": ["No rate is given, since the barrier or the vibrations that were calculated don't support one."], "states": {"about": "All of these are r²SCAN+rVV10's, unless a key names another method. An atom's number is its place in the cell, and a bonded neighbour is any atom within about 1.3 times the sum of the covalent radii, which at a saddle can be a mere contact. Energies count from the surface before the step, with any arriving gas far away. An imaginary wavenumber is from DFT's curvature along a direction that the optimiser's model gave, so its size is a lower limit. Stiff vibrations are the harmonic ones above 1300 cm⁻¹, of the atoms around the reacting bonds alone. A slab's gap and edges are those of the whole thin slab at its k-points, surface states and underside included, so they aren't the material's own. Where a molecule has no bound empty level, its LUMO is a state of its box. The dipole is the whole cell's, and is positive where its positive end is on top.", "in_order": [{"state": "the surface before the step", "is": "a minimum", "stiff_vibrations_per_cm": [3421], "bonded_neighbours_Å": {"Ga85": "F99 1.76, F97 1.88, N79 1.93, N91 1.94", "N92": "Ga86 1.80, Ga75 1.87, Ga73 1.88"}, "bader_charges_e": {"Ga85": 1.86, "N92": -1.57}, "gap_eV": {"r²SCAN+rVV10": 1.98, "HSE06-D3(BJ)": 2.88}, "band_edges_from_the_vacuum_eV": {"r²SCAN+rVV10": {"highest_filled": -6.22, "lowest_empty": -4.24}, "HSE06-D3(BJ)": {"highest_filled": -6.72, "lowest_empty": -3.84}}, "dipole_e_Å": -0.22}, {"state": "the arriving gas", "is": "a molecule of HF", "lengths_Å": {"F101–H102": 0.92}, "stiff_vibrations_per_cm": [4095], "bonded_neighbours_Å": {"F101": "H102 0.92", "H102": "F101 0.92"}, "bader_charges_e": {"F101": -0.72, "H102": 0.72}, "homo_lumo_gap_eV": {"r²SCAN+rVV10": 9.73, "HSE06-D3(BJ)": 10.74}}, {"state": "the path's start", "is": "a minimum", "energy_eV": -3.29, "lengths_Å": {"Ga85–F101": 4.42, "F101–H102": 3.05, "N92–H102": 1.02}, "stiff_vibrations_per_cm": [3329, 3435], "bonded_neighbours_Å": {"Ga85": "F99 1.77, F97 1.88, N91 1.91, N79 1.94", "N92": "H102 1.02, Ga86 1.92, Ga75 1.94, Ga73 1.95", "F101": "Ga86 1.79", "H102": "N92 1.02"}, "bader_charges_e": {"Ga85": 1.86, "N92": -1.5, "F101": -0.77, "H102": 0.41, "sum over the atoms from the gas": -0.35}, "gap_eV": {"r²SCAN+rVV10": 1.99, "HSE06-D3(BJ)": 2.89}, "dipole_e_Å": -0.4, "other_bonds_since_the_reactants": "Ga86–F101 formed"}, {"state": "the saddle", "is": "a saddle", "energy_eV": -1.96, "lengths_Å": {"Ga85–F101": 3.81, "F101–H102": 2.91, "N92–H102": 1.02}, "angles_deg": {"H102–F101–Ga85": 152}, "imaginary_wavenumber_per_cm": 67, "stiff_vibrations_per_cm": [3253, 3447], "bonded_neighbours_Å": {"Ga85": "F99 1.74, F97 1.95, N91 1.97, N96 2.10", "N92": "H102 1.02, Ga86 1.92, Ga75 1.94, Ga73 1.96", "F101": "Ga86 1.79", "H102": "N92 1.02"}, "bader_charges_e": {"Ga85": 1.88, "N92": -1.49, "F101": -0.76, "H102": 0.39, "sum over the atoms from the gas": -0.37}, "gap_eV": {"r²SCAN+rVV10": 2.09, "HSE06-D3(BJ)": 2.98}, "dipole_e_Å": -0.61, "other_bonds_since_the_reactants": "Ga85–N96 and Ga86–F101 formed, and N79–Ga85 parted"}, {"state": "intermediate 1", "is": "a minimum", "energy_eV": -2.18, "lengths_Å": {"Ga85–F101": 3.45, "F101–H102": 2.86, "N92–H102": 1.02}, "other_bonds_since_the_reactants": "Ga85–N96 and Ga86–F101 formed, and N79–Ga85 parted"}, {"state": "the path's end", "is": "no minimum, but the point to which the atoms were dragged", "energy_eV": -1.53, "lengths_Å": {"Ga85–F101": 2.3, "F101–H102": 3.33, "N92–H102": 1.02}, "other_bonds_since_the_reactants": "Ga85–N96 and Ga86–F101 formed, and N79–Ga85 parted"}]}, "structures": {"about": "Positions in Å of the reacting groups and the atoms that hold them, with the vacuum along +z. The minima and saddles are r²SCAN+rVV10's. The slab is periodic in its plane, so two bonded atoms may be printed a cell apart.", "the path's start": "Ga73 -2.53 4.57 14.29; Ga75 0.39 6.04 14.25; N79 -3.41 6.30 14.27; Ga85 -3.02 7.46 15.77; Ga86 -4.80 12.14 15.12; N91 -3.34 9.28 15.25; N92 -0.76 4.74 15.10; N96 -6.07 7.79 15.08; F97 -4.26 6.45 16.78; F99 -1.51 7.22 16.67; F101 -4.47 11.52 16.77; H102 -0.88 5.07 16.07", "the saddle": "Ga73 -2.54 4.63 14.29; Ga75 0.39 6.07 14.28; N79 -3.40 6.32 14.24; Ga85 -4.06 7.82 16.25; Ga86 -4.82 12.14 15.10; N91 -3.42 9.39 15.24; N92 -0.76 4.75 15.11; N96 -5.85 7.76 15.14; F97 -4.52 5.99 16.71; F99 -3.56 8.21 17.87; F101 -4.57 11.56 16.77; H102 -0.90 5.00 16.09"}, "notes_on_the_results": {"doubts": ["One of the potential's lowest adsorbed complexes reacted as DFT relaxed it, by this step or another, so there may be a way with no barrier."]}, "run_times": ["search for the lowest product with the learned potential PET-MAD and D3(BJ), 4 runs (98 to 102 atoms): 130 to 382 s each on 16 vCPUs (AMD EPYC, Intel Xeon).", "r²SCAN+rVV10 relaxation, with the learned potential PET-MAD choosing the steps, 8 runs (96 to 102 atoms): 23 to 110 s each on 16 vCPUs (AMD EPYC).", "r²SCAN+rVV10 single point, with a search for lower electronic states, 12 runs (96 to 102 atoms): 34 to 57 s each on 16 vCPUs (AMD EPYC).", "r²SCAN+rVV10 relaxation of a molecule in the DFT code, with the learned potential PET-MAD choosing the steps (2 atoms): 11 s on 8 vCPUs (AMD EPYC).", "r²SCAN+rVV10 single point of a molecule in the DFT code, with a search for lower electronic states (2 atoms): 17 s on 8 vCPUs (AMD EPYC).", "relaxations with the learned potential PET-MAD and D3(BJ) (100 atoms): 180 s on 8 vCPUs (AMD EPYC).", "search for the step's paths with the learned potential PET-MAD and D3(BJ) (102 atoms): 2,205 s on 16 vCPUs (Intel Xeon).", "starts for a second search with the learned potential PET-MAD and D3(BJ) (102 atoms): 262 s on 8 vCPUs (AMD EPYC).", "searches for saddles and their ends with a learned potential, and not DFT (102 atoms): 48 s on one shared H100.", "single points on a second search's paths with the learned potential PET-MAD and D3(BJ) (102 atoms): 60 s on 4 vCPUs (AMD EPYC).", "r²SCAN+rVV10 search for saddles and their ends in the DFT code, with the learned potential PET-MAD choosing the steps (102 atoms): 726 s on 16 vCPUs (AMD EPYC).", "rev-vdW-DF2 single point of a molecule in the DFT code, with a search for lower electronic states (2 atoms): 9 s on 8 vCPUs (AMD EPYC).", "RPBE single point of a molecule in the DFT code, with a search for lower electronic states (2 atoms): 6 s on 8 vCPUs (AMD EPYC).", "HSE06-D3(BJ) single point of a molecule in the DFT code, with a search for lower electronic states (2 atoms): 12 s on 8 vCPUs (AMD EPYC).", "ωB97M-V single point of a molecule in the DFT code, with a search for lower electronic states (2 atoms): 30 s on 8 vCPUs (AMD EPYC).", "rev-vdW-DF2 single point, with a search for lower electronic states (100 atoms): 58 s on 16 vCPUs (AMD EPYC).", "RPBE single point, with a search for lower electronic states (100 atoms): 29 s on 16 vCPUs (AMD EPYC).", "HSE06-D3(BJ) single point, with a search for lower electronic states (100 atoms): 13 s on one H200.", "ωB97M-V single point, with a search for lower electronic states (100 atoms): 26 s on one H100.", "rev-vdW-DF2 single points on 2 structures in the DFT code, with a search for lower electronic states (102 atoms): 80 s on 16 vCPUs (AMD EPYC).", "RPBE single points on 2 structures in the DFT code, with a search for lower electronic states (102 atoms): 59 s on 16 vCPUs (AMD EPYC).", "HSE06-D3(BJ) single points on 2 structures in the DFT code, with a search for lower electronic states (102 atoms): 33 s on one H200.", "ωB97M-V single points on 2 structures in the DFT code, with a search for lower electronic states (102 atoms): 39 s on one H200.", "r²SCAN+rVV10 force constants by finite differences in the DFT code (2 atoms): 25 s on 8 vCPUs (AMD EPYC).", "r²SCAN+rVV10 force constants by finite differences in the DFT code, 3 runs (100 to 102 atoms): 360 to 554 s each on 16 vCPUs (AMD EPYC)."]}